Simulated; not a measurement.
{"fragment": "O3", "formula": "O3", "covered_by": "(MeCp)*, 3 in the cell, or 1.6 a nm²", "abbreviations": {"MeCp": "methylcyclopentadienyl, C6H7"}, "face": "Ir(211)", "about": "Part of a network of reactions for the thermal atomic layer deposition of Ir on itself. The slab was cut from the crystal at rev-vdW-DF2's lattice (a = 3.859 Å), and is 8.5 Å thick, with its lowest 50% of atoms held. It has (111) terraces three atoms wide, between (100) steps. In rev-vdW-DF2's tests of this slab with Cl, CO and an adatom, a finer k-mesh than the energies' moved an energy of adsorption by up to 0.008 eV (0.4%), a wider cell (where the site was the same) by 0.009 eV (0.5%), and more held layers by 0.02 eV (1.2%), where the percentages are of those energies' mean size.", "method": "Plane-wave PAW DFT in our DFT code. rev-vdW-DF2 made the structures and vibrations, from starts that learned potentials proposed, and r²SCAN+rVV10, optB88-vdW and RPBE are single points on those structures. optB88-vdW is close kin to rev-vdW-DF2, so their agreement shows little. RPBE has no dispersion, so it binds large fragments too weakly, to the slab and to each other. A star marks what is adsorbed. Energies are electronic, with no zero-point energy unless they say so. PET-MAD ran with D3 dispersion. The slab is Ir120, with its lowest 60 atoms held, in a cell of 1.82 nm² by 25 Å, with a dipole correction. Its k-mesh is 2×2 shifted for structures and 2×2 shifted for energies, which are extrapolated from a Gaussian smearing of 0.2 eV. Each energy had a search for lower electronic states. rev-vdW-DF2's also tested for a magnet, and the other methods have spin only where it found one. In a bond or a structure the slab's atoms are marked (s) and the layer's (l), and z is from the slab's highest atom under the layer alone. Atoms count as bonded within 1.22 times the sum of their covalent radii plus 0.1 Å, and hollows of different stacking aren't told apart. Wavenumbers are with the slab held still, so by the reduced mass the stretch of a bond to one of its atoms is too low, by up to about half where that atom is much the lighter. The layer is held still too, so the stretch of a heavy atom's bond to one of its light atoms can be several times too low. The layer's copies are spectators, and whatever the equation names is added to them. Every structure has that same count, which stay whole on the slab but are arranged anew, and its energy is taken against the layer alone, as its own search arranged it, which needn't be the lowest way. What is added can squeeze the spectators into the rest of a small cell, which can cost more than on a wide face at this coverage. Only a metal atom that is added, bare or in a complex, may bond to spectators, and not if one of its ligands is their like. Any other bond to one counts as another species, and so as another step. Whether such a layer would form, or last at a process's temperature, isn't tested here.", "the_layer_alone_in_rev-vdW-DF2": {"copies_by_their_bonds": {"C to 1 Ir (×5)": 2, "C to 1 Ir (×4)": 1}}, "known_errors": ["Against 9 binding energies of H, O and small molecules on Ru, Rh and Ir, derived from measurements, the mean absolute error was 0.33 eV (29% of the mean size) in rev-vdW-DF2, 0.49 (43%) in r²SCAN+rVV10, 0.33 (29%) in optB88-vdW and 0.29 (25%) in RPBE. In rev-vdW-DF2, all of them were too strong. RPBE's error is mostly that of NH₃ and two alkanes, which it binds too weakly or not at all. In rev-vdW-DF2, 7 differences between them of over 0.2 eV (0.61 on average) were 25% off, and 100% had the right sign. So rev-vdW-DF2 missed our pass mark (0.2 eV and 25%, with differences under 50% off and 85% right in sign). Trends between faces are barely tested. No measured case had a halogen, a precursor or a large ligand, or was on Mo or a compound.", "That check is of clean faces. Among spectators only two values were checked, water's binding among O on Ru and CO's barrier to burning among O on Rh (with 0.44 of a layer, against the measured 0.5), and the mean absolute error was 0.18 eV (20% of the mean size) in rev-vdW-DF2, 0.33 (37%) in r²SCAN+rVV10, 0.18 (21%) in optB88-vdW and 0.27 (30%) in RPBE. These are too few for a pass.", "A lower arrangement may exist. A fragment that is no step's reactant has seldom had such a start.", "Of 161 random states and tops on covered faces, a search twice as long from another seed found one lower by over 0.1 eV for 29 (18%), by 1.12 eV at most, and only a higher one for 25. It found one for 1 of the 2 that had none.", "In 14 random cases with no spin in the narrower cells, VASP's r²SCAN+rVV10 gave the saddles' heights over their two ends within 0.008 eV of this program's on average (1.0% of their mean size), and 0.04 eV at worst."], "search": "The learned potential PET-MAD relaxed 56 starts, and then 32 changes to the lowest. The starts brought the free molecule down onto the layer or into a hole in it, or took its poses from the clean face, so a lower form may lie behind a barrier. Some were set aside, as it broke up (43 starts). Another learned potential relaxed the lowest again. DFT relaxed 5 of the proposed structures.", "reaction": "O3(g) → O3*", "its_energy_eV": {"covered": {"rev-vdW-DF2": -0.87, "r²SCAN+rVV10": -0.96, "optB88-vdW": -1.01, "RPBE": -0.47, "range": "0.54 eV, 65% of their mean size (0.14 eV without RPBE)", "signs": "agree"}}, "entrance": "PET-MAD pressed the molecule through the layer onto the slab and lifted it off in several ways, and DFT relaxed only the highest point of the lowest one or two, with the height of its centre held and springs that keep its bonds from stretching far, which can raise it. A point whose layer then moved by over 0.8 Å is passed over, so the easiest way in may be lower. It lay 6.0 Å from the slab, and at -0.53 eV against the free molecule in rev-vdW-DF2. So no clear barrier over the gas was seen, but the potential may hide one further in.", "in_rev-vdW-DF2": {"bonded": "it lies clear of the slab", "bonded_on_the_clean_face": "O to 1 Ir (×2)", "bonds_to_the_slab_Å": "none, and the nearest contact is 4.38 Å", "own_bonds_Å": {"O1–O2": 1.34, "O2–O3": 1.31}, "bader_charge_e": -0.52, "bader_charges_e": {"O1": -0.35, "O2": 0.11, "O3": -0.28}, "work_function_eV": {"the_layer_alone": 4.12, "with_it": 4.82}, "moment_of_the_cell_μB": 0.56, "wavenumbers_cm-1": "44 54 60 64 87 123 638 884 1028", "to_the_nearest_spectators_Å": ["O1–H(l) 2.23", "O1–H(l) 2.39", "O1–H(l) 2.46"], "structure_Å": "O1 0.00 0.00 3.26; O2 0.54 -0.62 4.30; O3 0.51 -1.93 4.26; H(l) -1.99 0.58 2.42; H(l) -1.57 -1.66 2.55; H(l) 2.19 0.14 2.14"}, "notes": ["Some of the clean face's values are from a cell of another width.", "O3* is bound differently on the clean face (O to 1 Ir (×2)), so the two faces' values are of unlike states."], "doubts": ["Some of these results are doubtful; see the notes after them."], "notes_on_the_results": {"doubts": ["O3* has no bond to the surface, but a Bader charge of -0.52 e in rev-vdW-DF2. The energy of such a transfer of charge depends on the cell's area, and these functionals tend to overstate it.", "In rev-vdW-DF2 4 of 5 starts of O3* didn't stay as they were. The lowest of those became 3 O*, 5.81 eV below the given state, which may be short-lived.", "On PET-MAD 43 of 56 starts of O3* broke up, so it may split where it reaches the slab, as most of those starts put it in a ready hole in the layer. Its state is only the lowest that stayed whole.", "O3* on the clean face has an imaginary mode, of 275i cm⁻¹, so a lower structure may lie near.", "In rev-vdW-DF2 4 of 5 starts of O3* on the clean face didn't stay as they were. The lowest of those became O2* + O*, 1.35 eV below the given state, which may be short-lived.", "On PET-MAD 105 of 112 starts of O3* on the clean face broke up, so it may split as it lands. Its state is only the lowest that stayed whole."]}, "run_times": ["a search for a fragment's layers with the learned potential PET-MAD (224 atoms): 5,634 s on 16 vCPUs (AMD EPYC).", "anneals by molecular dynamics, and relaxations with a learned potential, and not DFT (159 atoms): 67 s on one shared H100.", "relaxations with a learned potential, and not DFT, 2 runs (159 to 162 atoms): 1 s each on one shared H100.", "rev-vdW-DF2 relaxation of a slab in our DFT code, 10 runs (159 to 162 atoms): 487 to 1,860 s each on 16 vCPUs (AMD EPYC, Intel Xeon).", "rev-vdW-DF2 single point on a slab in our DFT code, with a search for lower electronic states, 8 runs (159 to 162 atoms): 77 to 1,053 s each on 16 vCPUs (AMD EPYC, Intel Xeon).", "a search for a fragment's poses with the learned potential PET-MAD (123 atoms): 1,400 s on 16 vCPUs (Intel Xeon).", "a search for a fragment's poses among spectators with the learned potential PET-MAD (162 atoms): 1,464 s on 16 vCPUs (AMD EPYC).", "r²SCAN+rVV10 single point on a slab in our DFT code, with a search for lower electronic states, 4 runs (159 to 162 atoms): 339 to 1,151 s each on 16 vCPUs (AMD EPYC, Intel Xeon).", "optB88-vdW single point on a slab in our DFT code, with a search for lower electronic states, 4 runs (159 to 162 atoms): 210 to 903 s each on 16 vCPUs (Intel Xeon).", "RPBE single point on a slab in our DFT code, with a search for lower electronic states, 4 runs (159 to 162 atoms): 82 to 383 s each on 16 vCPUs (AMD EPYC, Intel Xeon).", "rev-vdW-DF2 relaxation with a molecule's height held in our DFT code, with the learned potential PET-MAD choosing the steps, 2 runs (162 atoms): 382 to 439 s each on 16 vCPUs (AMD EPYC, Intel Xeon).", "rev-vdW-DF2 force constants of an adsorbate by finite differences in our DFT code (162 atoms): 1,651 s on 16 vCPUs (AMD EPYC)."]}